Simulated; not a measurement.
{"formula": "ZnBeSe2", "space_group": "Pmn2_1", "property": "lattice thermal conductivity", "of": {"temperature_K": 600}, "method": {"name": "the phonons' Boltzmann equation with three-phonon, four-phonon and isotope scattering, and wave-like tunnelling between branches, on forces from r²SCAN", "program": "The DFT code, phono3py 4.13 and FourPhonon 1.3, with our own scripts for the force constants", "known_error": "In our test of r²SCAN near 300 K on 44 crystals that are bonded in three dimensions, it lay typically 13% above single crystals' measured values and 50% above polycrystals', and one in ten was off by a factor of 2."}, "notes": ["Zn and Be are ordered here on sites with like surroundings, over which a real sample may mix them at random. The conductivity is the ordered model's. Scattering by disorder is left out, so the disordered alloy's may be several times lower, above all where it mixes unlike masses.", "The conductivity is a mean over directions, for the perfect lattice as it is at 0 K, whether or not that survives to this temperature.", "The force constants were fitted to the forces in 178 randomly displaced supercells, with Born charges found by perturbation theory with r²SCAN.", "The strongest bonds set the cubic forces' share, which says little of a loosely held atom.", "The carriers' medians are weighted by the heat that each mode carries, and that of the free path needn't be the product of the other two. These medians follow whichever modes still carry the heat, so more scattering can raise them.", "Branches are counted from the lowest at each wavevector.", "The phonons' mesh has 1,377 wavevectors, and a listed mode's share of the heat is that of all its equivalent wavevectors together. The modes nearest Γ also stand for the longer waves that the mesh misses, so their shares, and those of the lowest frequencies, depend on the mesh. The four-phonon rates are sampled at random, so the lifetime and share of a mode that is scattered mostly that way can be far off.", "Tunnelling between branches is in the conductivity, and is left out of the shares of the heat and of the medians.", "The grains' walls are taken to scatter every phonon. The values by axis within one grain include tunnelling.", "An element's sites are numbered in the order in which the structure lists them.", "Wavevectors q are in the reciprocal axes of the conventional cell.", "The remaining notes are on the crystal's structure and ground state.", "The gap in r²SCAN is typically 20 to 30% too narrow, by our tests."], "values": {"conductivity_W_per_m_K": 7.9, "conductivity_by_axis_W_per_m_K": {"a": 9.3, "b": 6.8, "c": 7.7}, "isotopically_pure_conductivity_W_per_m_K": 8.2, "conductivity_in_100_nm_grains_W_per_m_K": 4.7, "conductivity_by_axis_within_one_100_nm_grain_W_per_m_K": {"a": 5.8, "b": 3.9, "c": 4.3}, "frequency_below_which_heat_is_carried_in_100_nm_grains_cm-1": {"50%": 74, "90%": 154}, "percent_of_heat_by_the_lowest_three_branches_in_100_nm_grains": 54, "lattice_thermal_diffusivity_mm2_per_s": 3.9, "isochoric_heat_capacity_MJ_per_m3_K": 2.02, "heat_carriers": {"median_free_path_nm": 54, "median_speed_km_per_s": 2.4, "median_lifetime_ps": 21, "percent_of_heat_capacity_that_carries_half_the_heat": 1.1}, "frequency_below_which_heat_is_carried_cm-1": {"50%": 52, "90%": 138}, "percent_of_heat_by_frequency_cm-1": {"0 to 20": 9, "20 to 40": 29, "40 to 60": 19, "60 to 80": 15, "80 to 100": 8, "100 to 120": 5, "120 to 140": 6, "140 to 160": 4, "160 to 180": 2, "over 180": 3}, "percent_of_heat_by_branch": {"1": 25, "2": 25, "3": 21, "4": 4, "5": 4, "6": 4, "7 to 24": 17}, "modes_that_carry_the_most_heat": [{"branch": 3, "at": "q = (1/17, 0, 0)", "equivalent_wavevectors": 2, "frequency_cm-1": 26, "speed_km_per_s": 4.9, "lifetime_ps": 130, "percent_of_heat": 2.5}, {"branch": 1, "at": "q = (1/17, 0, 0)", "equivalent_wavevectors": 2, "frequency_cm-1": 13, "speed_km_per_s": 2.5, "lifetime_ps": 430, "percent_of_heat": 2.2}, {"branch": 3, "at": "q = (1/17, 0, 1/9)", "equivalent_wavevectors": 4, "frequency_cm-1": 37, "speed_km_per_s": 4.6, "lifetime_ps": 66, "percent_of_heat": 2.2}, {"branch": 3, "at": "q = (1/17, 1/9, 1/9)", "equivalent_wavevectors": 8, "frequency_cm-1": 47, "speed_km_per_s": 4.6, "lifetime_ps": 31, "percent_of_heat": 1.8}, {"branch": 3, "at": "q = (0, 0, 1/9)", "equivalent_wavevectors": 2, "frequency_cm-1": 32, "speed_km_per_s": 5.3, "lifetime_ps": 65, "percent_of_heat": 1.8}, {"branch": 3, "at": "q = (0, 1/9, 1/9)", "equivalent_wavevectors": 4, "frequency_cm-1": 40, "speed_km_per_s": 4.8, "lifetime_ps": 47, "percent_of_heat": 1.8}, {"branch": 2, "at": "q = (0, 0, 1/9)", "equivalent_wavevectors": 2, "frequency_cm-1": 16, "speed_km_per_s": 2.6, "lifetime_ps": 260, "percent_of_heat": 1.7}, {"branch": 1, "at": "q = (0, 0, 1/9)", "equivalent_wavevectors": 2, "frequency_cm-1": 15, "speed_km_per_s": 2.4, "lifetime_ps": 280, "percent_of_heat": 1.7}], "heat_capacity_weighted_anharmonic_linewidth_percent_of_frequency": 1.8, "cubic_forces_at_classical_thermal_displacements_percent_of_harmonic": 27, "four_phonon_percent_of_heat_carrying_phonons_scattering": 17, "tunnelling_percent_of_conductivity": 2}, "structure": {"cell": {"a": 3.807, "b": 6.664, "c": 6.265}, "sites": [["Zn", "2a", 0, 0.0917, 0], ["Be", "2a", 0, 0.4218, 0.4977], ["Se", "2a", 0, 0.105, 0.3867], ["Se", "2a", 0, 0.435, 0.8619]], "relaxed_in": "r²SCAN", "starting_structure": "a calculated one from the Alexandria database"}, "ground_state": {"method": "r²SCAN", "program": "dft", "energy_above_hull_meV_per_atom": 33, "magnetic_order": "none"}, "notes_on_the_results": {"notes": ["The conductivity would be 24% higher without four-phonon scattering, and 2% lower in the relaxation-time approximation.", "Our own correction for the longest sound waves, which phono3py's mesh samples poorly, gives 12% of the conductivity.", "By the fitted force constants, the lowest optical mode at Γ is 61 cm⁻¹, moving the atoms mostly along a, with 51% of its kinetic energy on Zn and 49% on Se (44% on Se1); and the lowest mode of the waves that double the cell, at q = (0, 1/2, 0), is 50 cm⁻¹, moving the atoms mostly along a, with 50% of its kinetic energy on Se (50% on Se1) and 49% on Zn. A mode can be low because its atoms are heavy, so these shares needn't show which atom is held most loosely.", "A separate calculation of its harmonic spectrum, by frozen waves, found no imaginary mode at its own wavevectors."]}, "run_times": {"this_property": ["Drawing of randomly displaced supercells: 1 s on 4 vCPUs (AMD EPYC).", "r²SCAN single point, 100 runs: from 12 s (24 atoms, 15 k-points) to 26 s (32 atoms, 12 k-points) on 4 vCPUs (AMD EPYC), summing to 34 min.", "r²SCAN single point, 82 runs: from 7 s (32 atoms, 15 k-points) to 27 s (40 atoms, 3×3×3 k-mesh) on 16 vCPUs, summing to 15 min.", "r²SCAN DFPT permittivity and Born charges with their ground state (8 atoms, 90 k-points, further k-points of its own for the field's response): 22 s on 16 vCPUs (AMD EPYC).", "phono3py and FourPhonon, phonon Boltzmann transport with three-phonon scattering and randomly sampled four-phonon processes, after a fit of force constants to given forces (8 atoms, 1,377 three-phonon q-points): 4.3 min on 16 vCPUs (Intel Xeon).", "Together these used 7.5 vCPU-hours."]}}